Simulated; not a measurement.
{"formula": "Y4PdPt3", "space_group": "Pmm2", "property": "orbital make-up of the electronic states", "method": {"name": "r²SCAN, with Löwdin's projections of the states", "program": "our DFT code", "known_error": "In our tests on 61 crystals, our DFT code and VASP agreed within 0.05 eV on a centre and 1 point on a share nine times in ten, but another choice of orbitals often changes a share by 10 to 60% of itself, and typically moves a centre by 0.1 eV, or by 0.3 for an early metal's d and 0.7 for a metal's p."}, "notes": ["Our DFT code projects the states on free atoms' orbitals, made orthogonal by Löwdin's method, and our own script averages over energy, so counts and shares are approximate.", "A shell's centre is the mean energy of the middle 80% of its filled states, over all its element's atoms, and its marks are the means around their 10% and 90% points. Its count includes its share of the bonds, so a formally empty shell has one too.", "Energies are from the Fermi level, and states are counted down to −12 eV, or −17 for Y 4d. A shell may have gaps between its marks, so its centre is a mean and needn't be a level. Weight in a distant band can pull a mark far out, and the centre too.", "Densities of states are of both spins, and are converged to about 5%, except beside narrow peaks and in dips. Those at the Fermi level are averaged over about 0.1 eV, so beside a steep edge they take in its tail.", "The rest of the states lies in shells that aren't named, such as most elements' outer s, or in no orbital, as between the atoms. Most metals' empty p shells aren't projected on, so their neighbours' counts and shares take in part of that weight.", "The d shell of Y is wide enough to take in part of the neighbours' states, so its weight in the filled states and at the Fermi level can be too high.", "These states are calculated without spin–orbit coupling, which would split Pt 5d."], "caution": "The crystal's structure or ground state is in some doubt; see the notes after the results.", "values": {"filled_shells": {"Y 4d": {"electrons_per_atom": 1.9, "centre_eV": -2.61, "lower_mark_eV": -4.8, "upper_mark_eV": -0.2}, "Pd 4d": {"electrons_per_atom": 9.3, "centre_eV": -3.35, "lower_mark_eV": -4.4, "upper_mark_eV": -2.3}, "Pt 5d": {"electrons_per_atom": 9.0, "centre_eV": -3.43, "lower_mark_eV": -4.5, "upper_mark_eV": -2.3}}, "states_at_the_fermi_level_per_eV_per_atom": 0.67, "mean_states_per_eV_per_atom_in_ranges_from_the_fermi_level": {"−1.5 to 0 eV": 0.33, "−0.3 to 0 eV": 0.69, "0 to 0.3 eV": 0.63, "0 to 1.5 eV": 0.69}, "shares_at_the_fermi_level_percent": {"Y 4d": 63, "Pt 5d": 7, "Pd 4d": 2, "the rest": 28}, "states_at_the_fermi_level_per_eV_per_atom_of_its_element": {"Y 4d": 0.84, "Pd 4d": 0.11, "Pt 5d": 0.13}}, "structure": {"cell": {"a": 3.774, "b": 4.48, "c": 10.492}, "sites": [["Y", "1a", 0, 0, 0], ["Y", "1b", 0, 0.5, 0.2735], ["Y", "1c", 0.5, 0, 0.4951], ["Y", "1d", 0.5, 0.5, 0.7729], ["Pd", "1a", 0, 0, 0.7212], ["Pt", "1b", 0, 0.5, 0.5513], ["Pt", "1c", 0.5, 0, 0.2221], ["Pt", "1d", 0.5, 0.5, 0.0467]], "relaxed_in": "r²SCAN", "starting_structure": "a calculated one from the Alexandria database"}, "ground_state": {"method": "r²SCAN", "program": "our DFT code", "energy_above_hull_meV_per_atom": 9, "magnetic_order": "none"}, "notes_on_the_results": {"notes": ["Within 1.5 eV of the Fermi level the density of states, per eV and atom and averaged over about 0.1 eV, is highest (0.89) at +1.20 eV. Within 1.5 eV of the Fermi level it is lowest (0.063) at −1.40 eV.", "The remaining notes are on the crystal's structure and ground state.", "The crystal lies 9 meV per atom above another structure of this formula, one from OQMD in space group Pm."]}, "run_times": {"this_property": ["Our DFT code, r²SCAN single point with density of states (8 atoms, 320 k-points, 1,785-point k-mesh for the density of states): 40 s on 16 vCPUs (AMD EPYC)."]}}